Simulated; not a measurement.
{"material": "amorphous Zr₅₀Hf₂₇La₂₃ oxide", "nominal_atomic_percent": {"Hf": 9.36, "La": 7.97, "O": 65.34, "Zr": 17.33}, "how_its_cells_were_made": "The learned potential PET-MAD-S 1.6 cooled 6 melts of about 100 atoms (starting temperature 4200 to 4500 K) at 92 to 99 K/ps, with its pressure corrected to DFT's, to 45% of their starting temperature, and then to 300 K in a few ps. VASP, in r²SCAN+rVV10 without spin, then relaxed each glass's atoms and volume at 0 K. Springs kept the hot anions from pairing. So fast a quench leaves more disorder than a real glass has, and the composition may really crystallise or unmix.", "cells": 6, "density": {"method": "The volume that VASP's r²SCAN+rVV10 gave after the learned potential's quench.", "known_error": "It was 4% from the measured density (root mean square) in 45 oxide glasses and dense films.", "g_per_cm3": 6.71}, "thermal_conductivity": {"method": "Calculated by the harmonic theory of Allen and Feldman, in r²SCAN+rVV10 without spin, by our plane-wave PAW DFT code. That relaxed each cell's atoms again at its volume, to 0.003 eV/Å, and found its force constants by perturbation theory, at 500 eV and Γ. They were interpolated to 4×4×4 wavevectors, with the long-ranged forces of the Born charges. A mode's diffusivity sums its couplings to the others by the heat flux, and we gave that sum's delta function a Gaussian's standard deviation of 1 to 1.1 meV, which is four spacings of the lower half of the modes. The modes have Bose–Einstein statistics, and the structure is frozen at every temperature. Anharmonicity, the long free paths of sound waves, any electrons' heat and a film's interfaces are left out.", "known_error": "It usually reads low, and it failed its check on films. For about 55 bulk oxide glasses at room temperature, it gave a median 0.8 of the measured value, and 0.65 to 1.1 for eight in ten. About a quarter of those were measured as diffusivities, which we multiplied by our own heat capacities. For 19 oxide and nitride films the median was 0.8 too, but that range was 0.5 to 1.6, and it predicted the changes between one laboratory's films no better than assuming none. In–Zn and In–Ga–Zn oxides read 0.45 to 0.75, and no oxide of Hf or Zr could be checked. Other temperatures are nearly unchecked, and the cold values can be much lower still, as Si₃N₄'s was at 100 K.", "numerical_tests": "In tests on three to fourteen oxide cells each, other k-points, a higher cutoff or HSE06 moved the value at 300 K by under 2%. Twice the atoms moved Al₂O₃'s by 2%, and SiO₂'s by −1 ± 8%. VASP's force constants, with our own sum, agreed within 3% in two cells.", "cautions": ["Some of these results are doubtful; see the notes after them."], "at_300_k_w_per_m_k": 0.85, "its_standard_error_over_the_cells": 0.009, "by_cell_at_300_k_w_per_m_k": {"1": 0.867, "2": 0.858, "3": 0.848, "4": 0.846, "5": 0.873, "6": 0.811}, "thermal_diffusivity_at_300_k_mm2_per_s": 0.353, "by_temperature_w_per_m_k": {"100 K": 0.425, "150 K": 0.591, "200 K": 0.71, "250 K": 0.793, "300 K": 0.85, "400 K": 0.92, "500 K": 0.958, "600 K": 0.981}, "notes_on_the_results": {"cautions": ["In cell 5, the Bragg reflections are near or over our limit for a glass, so there may be some crystalline order.", "In cells 1, 3 and 4, some interpolated modes away from Γ are imaginary, and are left out."]}}, "minimum_thermal_conductivity": {"method": "Cahill and Pohl's formula, for comparison, with the speeds of sound from Voigt's averages of VASP's r²SCAN+rVV10 elastic constants. For those a learned potential proposed how the ions follow a strain.", "known_error": "For about 75 oxides and nitrides, the value at 300 K was a median 1.0 times the measured one, and 0.7 to 1.6 for eight in ten. Such cells' Young's moduli average about a fifth under the measured ones, so the speeds are probably a tenth low.", "longitudinal_and_transverse_speeds_km_per_s": [5.03, 2.61], "at_300_k_w_per_m_k": 0.91, "at_high_temperature_w_per_m_k": 1.0}, "thermodynamics": {"method": "Our harmonic sums over the same r²SCAN+rVV10 modes of our DFT code, at constant volume.", "known_error": "They weren't checked against measurements. They leave out anharmonicity, expansion, the glass transition and the configurational entropy.", "heat_capacity_j_per_g_k": {"100 K": 0.153, "150 K": 0.23, "200 K": 0.288, "250 K": 0.33, "300 K": 0.359, "400 K": 0.397, "500 K": 0.417, "600 K": 0.429}, "vibrational_entropy_at_300_k_j_per_k_and_mole_of_atoms": 21.0, "zero_point_energy_mev_per_atom": 63.5}, "vibrations": {"method": "Our sums over the same harmonic r²SCAN+rVV10 modes and Allen–Feldman diffusivities of our DFT code, with the cells pooled. A participation ratio is 1 where all atoms share a mode's energy equally.", "known_error": "They weren't checked against measurements. In four cells of various glasses, VASP's wavenumbers agreed within about 5 cm⁻¹ (root mean square). So small a cell describes the lowest band poorly, and overstates a localised mode's participation ratio.", "columns": ["per cent of the modes", "their mean diffusivity in mm²/s", "per cent of the conductivity at 300 K", "their mean participation ratio at Γ", "per cent of the infrared intensity at Γ, by the Born charges of every cell"], "by_wavenumber_per_cm": {"0 to 50": [1.8, 0.873, 5.8, 0.17, 0.2], "50 to 100": [8.2, 0.487, 14.4, 0.22, 1.2], "100 to 150": [10.0, 0.414, 14.6, 0.28, 2.4], "150 to 200": [9.4, 0.364, 11.7, 0.36, 4.8], "200 to 250": [8.8, 0.315, 9.2, 0.4, 7.8], "250 to 300": [8.6, 0.298, 8.1, 0.4, 11.8], "300 to 350": [7.9, 0.311, 7.3, 0.4, 18.9], "350 to 400": [7.7, 0.331, 7.1, 0.37, 16.0], "400 to 450": [7.5, 0.32, 6.3, 0.36, 10.7], "450 to 500": [7.0, 0.298, 5.0, 0.33, 8.8], "500 to 550": [6.3, 0.279, 3.9, 0.3, 7.4], "550 to 600": [5.1, 0.272, 2.8, 0.29, 4.4], "600 to 650": [3.0, 0.225, 1.2, 0.25, 1.5], "650 to 700": [3.3, 0.266, 1.4, 0.26, 1.4], "700 to 750": [2.8, 0.211, 0.9, 0.2, 1.2], "750 to 800": [2.0, 0.116, 0.3, 0.11, 1.1], "800 to 850": [0.4, 0.054, 0.0, 0.07, 0.3]}}, "dielectric_response": {"method": "Perturbation theory in r²SCAN+rVV10 by our DFT code, on a shifted 2×2×2 mesh, with the ions' part from the harmonic modes at Γ. One soft mode can dominate that part in a cell, so these are medians over every cell.", "known_error": "These weren't themselves checked against measurements. In 356 oxide cells both constants were a median 2% above those of a method in VASP, whose static constant erred by about 25% against measured oxides. That one was 1.6 to 1.8 times too high for five of nine films with much La or Zr, and only 0.4 to 0.6 of the four highest measured constants, those of Nb₂O₅, SrTa₂O₆, LaLuO₃ and a bismuth borate.", "electronic_dielectric_constant": 4.48, "static_dielectric_constant": 25.5, "mean_born_charges_e": {"Hf": 5.0, "La": 4.29, "O": -2.59, "Zr": 5.08}}, "run_times": ["r²SCAN+rVV10 relaxation, perturbation theory with a field and Allen–Feldman sums in our DFT code, 6 runs (98 to 101 atoms): 624 to 719 s each on 16 vCPUs (AMD EPYC)."]}